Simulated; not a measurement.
{"formula": "CuCrHfS4", "space_group": "Imma", "property": "relaxed structure and formation energy", "method": {"name": "r²SCAN", "program": "dft", "known_error": "On compounds other than oxides and halides in our tests, it missed measured formation enthalpies by 0.06 eV per atom and volumes by 1.6% on average. Its competing phases and elements may have used one too. Put on one zero, their energies agreed within 0.13 meV per atom in nine of ten, but about one magnetic run in fifty ended in another state."}, "notes": ["A learned potential took the relaxation's first steps, and DFT finished it. No distortion of lower symmetry was looked for, except any that an order of spins or orbitals brings, so the crystal may be unstable against one.", "The values with spin–orbit coupling rest on a further run, with no atom moved and the spins started along c. All the others leave it out.", "The hull is built from a list of measured and predicted phases of these elements, in the same method. Most of those were relaxed by a learned potential and then loosely by DFT, which in a few left the potential's cell as it was.", "In our tests the cohesive energies of 22 transition metals missed by 0.4 eV per atom on average, and a compound carries its elements' errors in proportion.", "A label such as S1 counts that element's sites, in the structure's order.", "The relaxed crystal is itself among the listed phases, one from the Materials Project.", "Its gap is called direct or indirect in the zone of the magnetic cell, which is twice as large as the crystal's primitive cell and folds its bands.", "r²SCAN can choose the wrong magnetic order, or give one to a crystal that really has none."], "caution": "Some of these results are doubtful; see the notes after them.", "structure": {"cell": {"a": 7.184, "b": 7.208, "c": 10.077}, "sites": [["Cu", "4e", 0, 0.25, 0.6302], ["Cr", "4c", 0.25, 0.25, 0.25], ["Hf", "4a", 0, 0, 0], ["S", "8h", 0, 0.0201, 0.2507], ["S", "8i", 0.2473, 0.25, 0.0075]], "relaxed_in": "r²SCAN", "before_relaxation": {"source": "a calculated one from the Materials Project", "space_group": "Ima2", "cell": {"a": 7.216, "b": 10.103, "c": 7.208}, "sites": [["Cu", "4b", 0.25, 0.1204, 0], ["Cr", "4a", 0, 0, 0.497], ["Hf", "4b", 0.25, 0.748, 0.2377], ["S", "4b", 0.25, 0.0017, 0.726], ["S", "4b", 0.25, 0.5002, 0.7699], ["S", "8c", 0.0026, 0.742, 0.9918]]}}, "values": {"formation_energy_eV_per_atom": -1.254, "energy_above_hull_meV_per_atom": 0, "cohesive_energy_eV_per_atom": 4.91, "band_gap_eV": 0.47, "gap_is_direct": true, "least_direct_gap_eV": 0.47, "density_g_per_cm3": 5.38, "volume_Å3_per_atom": 18.63, "magnetic_order": "antiferromagnetic", "kind_of_order_is_decided_in_this_method": true, "net_moment_μB_per_formula_unit": 0.0, "formation_energy_with_spin_orbit_eV_per_atom": -1.252, "band_gap_with_spin_orbit_eV": 0.47, "dimensions_of_bonding": 3, "is_polar": false, "nearest_neighbours_Å": {"Cu–S": 2.28, "Cr–S": 2.44, "Hf–S": 2.53}, "neighbours": {"Cu": "4 S (2 at 2.28 and 2 at 2.29 Å) [CuS₄ tetrahedron, angles 105 to 117°]", "Cr": "6 S at 2.44 Å [CrS₆ octahedron, angles 85 to 95°]", "Hf": "6 S at 2.53 Å [HfS₆ octahedron, angles 86 to 94°]", "S1": "1 Cu at 2.29 Å, 2 Cr at 2.44 Å and 1 Hf at 2.53 Å", "S2": "1 Cu at 2.28 Å, 1 Cr at 2.44 Å and 2 Hf at 2.53 Å"}, "shortest_distances_of_other_pairs_Å": {"Cr–Hf": 3.58, "Cr–Cr": 3.59, "Hf–Hf": 3.6}, "lowest_mixture_of_other_formulas": [{"formula": "Cu2Cr3HfS8", "space_group": "Pmna", "share_of_atoms": 0.667, "formation_energy_eV_per_atom": -1.072, "structure_is_by_analogy": true}, {"formula": "HfS2", "space_group": "P-3m1", "share_of_atoms": 0.286, "formation_energy_eV_per_atom": -1.804, "structure_is_from": "the Materials Project"}, {"formula": "Cu", "share_of_atoms": 0.048}], "energy_above_that_mixture_meV_per_atom": -24}, "notes_on_the_results": {"notes": ["The crystal's relaxation began in space group Ima2 with 14 atoms in the primitive cell, and ended within 0.03 Å of the higher symmetry of space group Imma.", "Through its 4 S, Cu shares corners with 6 Cr and 6 Hf. Through its 6 S, Cr shares edges with 2 Cr and 4 Hf, and corners with 6 Cu. Through its 6 S, Hf shares edges with 4 Cr and 2 Hf, and corners with 6 Cu.", "The formation energy is relative to fcc Cu, antiferromagnetic bcc Cr, hcp Hf and orthorhombic S₈.", "No other structure of this formula was found to lie lower.", "Without a U, the gap in r²SCAN of a compound with moments on an open d shell can be several times too narrow."]}, "run_times": {"relaxation_and_ground_state": ["The learned potential PET-OMat, first guess at the structure, which DFT may not use (14 atoms): 10 s on 4 vCPUs (Intel Xeon).", "r²SCAN single point, 8 runs: from 10 s (14 atoms, 48 k-points, light settings) to 32 s (28 atoms, 24 k-points, spin-polarised, light settings) on 4 vCPUs (AMD EPYC), summing to 2.9 min.", "r²SCAN single point, 6 runs (spin-polarised): from 15 s (14 atoms, 6×6×6 k-mesh) to 27 s (28 atoms, 24 k-points, light settings) on 16 vCPUs (AMD EPYC), summing to 2.3 min.", "r²SCAN relaxation, 3 runs (spin-polarised): from 20 s (14 atoms, 144 k-points, 2 steps) to 75 s (28 atoms, 36 k-points, 7 steps) on 16 vCPUs (AMD EPYC), summing to 1.9 min.", "r²SCAN single point with band energies, 3 runs (28 atoms, spin-polarised): from 23 s (24 k-points, bands at 13 k-points) to 59 s (72 k-points, bands at 70 k-points) on 16 vCPUs (AMD EPYC), summing to 1.9 min.", "r²SCAN+SOC single point with band energies (28 atoms, 24 k-points, bands at 13 k-points): 6.2 min on 16 vCPUs (AMD EPYC).", "Together these used 3.5 vCPU-hours."]}}